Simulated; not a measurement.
{"formula": "ZrH2Cl3", "space_group": "P6_3/mmc", "property": "optical response and colour of a metal", "method": {"name": "r²SCAN+rVV10", "program": "dft", "known_error": "In our tests on 21 metals, its reflectance near 633 nm missed the measured one by 4 percentage points in the median, but by 19 to 28 in copper, TiN and AuAl₂, and in an earlier test by 38 in VN."}, "notes": ["The spectrum is that of independent particles, without local fields or spin–orbit coupling. The free electrons' damping isn't calculated, but taken as 0.1 eV. The transitions between bands are smeared by 0.1 eV, and their lifetimes, which would smooth peaks and dips, are left out.", "A reflectance is a flat surface's at normal incidence, and the colour is that of its mirror reflection in daylight. They and ε are means over polarisations. The film is free-standing and has that mean ε, and the sunlight is AM1.5G. The sphere is far smaller than the wavelength, and a value for a range is a mean over photon energy. The dip is the lowest clear local minimum from 390 to 750 nm, and its place is only rough.", "The lowest plasmon is taken as the first energy at which ε₁ rises through zero with an ε₂ under 2, or under 5 if that zero is sharp. The strongest peak of energy loss can lie far higher.", "The remaining notes are on the crystal's structure and ground state.", "Without a U, r²SCAN+rVV10 can turn an insulating oxide or halide with moments into a metal.", "r²SCAN+rVV10 can give a metal moments that are too large, or that the real one lacks, and can choose the wrong order."], "structure": {"cell": {"a": 7.159, "c": 6.007}, "sites": [["Zr", "2a", 0, 0, 0], ["H", "4f", "1/3", "2/3", 0.188], ["Cl", "6h", 0.8344, 0.6688, 0.25]], "relaxed_in": "r²SCAN+rVV10", "starting_structure": "a calculated one from the Alexandria database"}, "values": {"unscreened_plasma_energy_of_free_electrons_eV": 2.47, "least_unscreened_plasma_energy_over_polarisations_eV": 0.18, "polarisation_of_plasmon_and_onset": "along c", "lowest_plasmon_eV": 2.3, "interband_onset_eV": 0.35, "width_of_clear_window_above_plasmon_eV": 2.71, "reflectance_percent": {"450 nm": 6, "550 nm": 24, "633 nm": 34, "650 nm": 34}, "permittivity_at_633_nm": {"ε1": 1.8, "ε2": 0.14}, "dip_in_reflectance": {"wavelength_nm": 470, "reflectance_percent": 6}, "interband_ε2": {"0.5 eV": 0.57, "0.75 eV": 0.2, "1 eV": 0.11, "1.25 eV": 0.08, "1.5 eV": 0.07, "2 eV": 0.06, "3 eV": 0.12, "5 eV": 4.1}, "colour_CIELAB": {"L*": 54, "a*": 15, "b*": 41, "C*": 43}, "sunlight_absorbed_by_an_opaque_piece_percent": 72, "daylight_through_a_10_nm_film_percent": 98, "width_of_hyperbolic_range_eV": 1.95, "absorption_of_a_small_sphere_in_water_um2_per_um3": {"400 to 700 nm": 2.5, "700 to 1350 nm": 21}, "mean_interband_ε2_from_800_to_2500_nm": 0.16}, "ground_state": {"method": "r²SCAN+rVV10", "program": "dft", "energy_above_hull_meV_per_atom": 39, "magnetic_order": "ferromagnetic", "kind_of_order_is_decided_in_this_method": false}, "notes_on_the_results": {"notes": ["The free electrons' plasma energy is 2.47 eV (0.2 across c and 4.3 along c). The plasmon is given for light polarised along c, where the crystal conducts best. With the transitions between bands, the lowest plasmon lies at 2.30 eV, where that polarisation's ε₁ rises through zero and ε₂, with the free electrons' part, is 0.15. By axis, the lowest plasmons are: none under 8 eV across c and 2.30 eV along c.", "Up to 8 eV, the mean ε₂ of the transitions between bands has local peaks of 0.61 at 0.5 eV and 4.1 at 5.1 eV. For light polarised along c, the ε₂ of the transitions between bands first reaches 1 at 0.35 eV. It stays under 1 from the plasmon up to 5.00 eV, which is a clear window of 2.71 eV.", "At 633 nm, by axis, ε is 3.4 + 0.09i across c and −1.4 + 0.25i along c. Depending on the polarisation, it reflects 9% across c and 84% along c, a contrast of 75 points.", "Between 0.5 and 5 eV, a small sphere of it in water absorbs with its most prominent peak at 1.64 eV, where its cross-section for each volume is 135 μm² per μm³ and ε is −3.5 + 0.43i for the polarisation that absorbs most. The sphere's plasmon needs ε₁ near −3.5 and a small ε₂.", "From 0.3 eV, the lowest energy that is looked at, to 2.25 eV the crystal is hyperbolic: ε₁ is negative for one polarisation and positive for another, and in both larger in size than ε₂. The loss matters least at 1.36 eV, where ε is 3.3 + 0.10i across c and −6.6 + 0.75i along c. Its upper end is set by the negative ε₁, and just beyond it ε is −0.13 + 0.16i along c.", "These are the figures of the magnetic order that is given, and can change much with that order. The plasma energy and colour can be far off if the moments are false. Local fields would change ε most for light polarised perpendicular to its chains. Its free electrons move almost only along one direction. Such a metal often opens a gap by a Peierls distortion, which needs a larger cell or less symmetry than the relaxation allows."]}, "run_times": {"this_property": ["r²SCAN+rVV10 single point with independent-particle optics (12 atoms, 392 k-points, 122 bands, k·p interpolation between the k-points, spin-polarised): 39 s on 16 vCPUs (Intel Xeon)."]}}